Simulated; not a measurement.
{"defect": "interstitial O", "place": "0.9 Å into the Si₀.₇₅Ge₀.₂₅ from interface 2, strained Si₀.₇₅Ge₀.₂₅(001) under SiO₂", "stack": "SiO₂ on strained Si₀.₇₅Ge₀.₂₅(001)", "series": ["interstitial O in a stack of SiO₂ on strained Si₀.₇₅Ge₀.₂₅(001), by its depth at interface 2, strained Si₀.₇₅Ge₀.₂₅(001) under SiO₂"], "model": "The clean cell has 208 atoms and is 10.9 × 10.9 Å in the plane. It repeats 18 Å of Si₀.₇₅Ge₀.₂₅ and 12 Å of amorphous SiO₂, with no vacuum. In the plane the Si₀.₇₅Ge₀.₂₅ has r²SCAN's lattice constant of Si (a = 5.444 Å). The alloy is ordered, but its atoms that bond to the film's anions are all Si, and so are those that bear H. Its band edges are those of a 16-atom cell of another order, which in r²SCAN lay within 0.06 eV (about 10% of the gap) of the mean of six random 64-atom ones. The film is one small, fully bonded network of about 2.2 g/cm³, which stands in for the glass. The channel's atoms with one, two and three bonds to O number 2, 5 and 2 at interface 1, and 2, 5 and 0 at interface 2. The cell has the bonds of a model of SiO₂ on Si(001). That is one of 48 networks that were annealed by switching bonds under a model of springs, with six H atoms on chosen sorts of site. The learned potential PET-MAD relaxed the lowest, and r²SCAN chose among eight for a low energy, a clean gap, a small field in the channel and a usual density. The cell was aged until 47 anneals and pushes with PET-MAD proposed nothing that r²SCAN put 0.01 eV lower. r²SCAN then relaxed its atoms and its period. A real interface has many local structures, and this is only one. The disorder of so small a cell leaves a built-in field of about 0.5 V/nm in the film, in HSE06, which shifts its levels with depth. The alloy's order has two planes of pure Si and two of half Ge in turn, which a trend with depth will follow. The three planes beside interface 2 have no Ge.", "method": "Plane-wave PAW DFT in our DFT code, with waves that fade out about a cutoff of 510 eV and end at 561, the one k-point (¼, ¼, ¼) and 0.01 eV of Gaussian smearing. The meta-GGA r²SCAN and the screened hybrid HSE06 each relaxed all the atoms, at a fixed lattice. The learned potential PET-MAD, which knows no charge, relaxed 76 starts near this site and proposed 22 forms. Rough neutral single points, and then the relaxed states' orbitals, suggested which charges could be stable with the Fermi level between about -1.6 and 2.5 eV on HSE06's scale below. No charge past ±4 was tried, nor past ±2 in a cell that differs from the clean one only by an O atom or an added H. r²SCAN relaxed the likeliest forms, and some that were built by rule, with the charge +1, 0, −1 or −2. In each charge that it held, it also relaxed any new form among the lowest two that another learned potential found from those forms and 32 or more distortions. That search had two rounds, whose starts and forms are counted together, repeats included. The second had more and other distortions, and handed up to twice as many forms to r²SCAN. HSE06 relaxed the lowest of them and further starts, with the charge +1, 0 or −2. Each charge's lowest state was then solved again, in every functional, with a free spin and a search for lower electronic states. A charge counts only if it stays at the defect. Its periodic images are removed by this study's own solution of Komsa and Pasquarello's model, with a Gaussian charge and a fitted dipole between layers of calculated permittivity, lined up at the far atoms. As a check, HSE06 relaxed each state again in a cell of twice the area, without that search. A layer's band edges are calculated apart, in the same functional on a k-mesh, and lined up by the potential at its inner atoms. They are the bulk material's, and lack a thin layer's confinement, though a monolayer's are those of the lone sheet. A crystal's have r²SCAN's shift from spin–orbit coupling, which nothing else has, and a glass's lie in the tails of its bands. No energy has vibrations or temperature.", "known_errors": "Against 10 measured levels of dangling bonds at Si and SiC under SiO₂, HSE06 was 0.58 eV off on average (28% of the gap). That failed our check, as it did no better between like cases than predicting no change. On Si its +1/0 levels were on average 0.31 eV too low (28%), and its 0/−1 levels 0.13 eV too high (12%). On SiC those of a C adatom over a second-layer C, which may not be the measured centre, were 2.01 eV too high (62%). Against 46 measured levels of main-group defects in bulk crystals, placed in the middle of such stacks' channels, HSE06 gave a value for 43, and was 0.13 eV off on average (7% of the gap). That missed our marks, but beat predicting no change between like cases. Against 24 measured levels of transition metals placed likewise, HSE06 was 0.18 eV off on average (13% of the gap). That passed our check. Against 9 measured levels in insulators, which are less surely assigned, HSE06 gave a value for 7, and was 0.54 eV off on average (8% of the insulator's calculated gap), mostly too low. That missed our marks, but beat predicting no change between like cases. Against 36 measured valence offsets at insulators, HSE06 was 0.73 eV off on average (36% of their size), mostly too low. That missed our marks, but beat predicting no change between like cases. HSE06's isotropic hyperfine couplings were a median of 22% from 9 measured ones. That missed our marks, but beat predicting no change between like cases. A 4×4 k-mesh moved r²SCAN's formation energies of seven defects by up to 0.03 eV (about 1%) in a stack on Si that is 12 Å wide, and a Si vacancy's by 0.18 eV (about 5%) in one of 11 Å. The search for forms had one round unless the method says two, and it can miss a lower one, above all in a glass. After one round, a harder search put some charge over 0.1 eV lower in r²SCAN in 18 of 70 random defects, by 0.55 eV on average (19% of those formation energies) and up to 1.3. After two, a third round did so in 8 of 50 others, by 0.47 eV on average (23% of those formation energies) and up to 1.0. A state with fewer than two unpaired electrons had our DFT code's light search for lower electronic states, and its standard one lowered none of 180 such states. In 139 defects, VASP's r²SCAN levels on the same structures differed by 0.02 eV on average (0.8% of the first layer's HSE06 gap).", "notes": ["In HSE06's charge 0 the added atom has displaced one of the stack's own, which leaves O154 as the interstitial. ", "None of the other charges that were tried gave HSE06 a deep level in that range. This cell can't show a shallow level.", "The defect may have further levels in its own layer's wider gap, since a charge whose orbital lies in the bands of Si₀.₇₅Ge₀.₂₅ can't be kept on it here."], "conventions": "Edges, levels and orbitals count from each functional's own valence edge of Si₀.₇₅Ge₀.₂₅, where that layer comes nearest to the defect. A formation energy has the Fermi level there, and exchanges atoms with O₂ molecules. Atoms keep their numbers in the clean stack. The near atoms' places count from the defect's centre, with z across the layers. Each is at its periodic image nearest that, so a bond may cross the cell's edge. An IAO charge is an atom's charge in our DFT code's intrinsic atomic orbitals.", "band_edges_eV": {"HSE06": {"Si₀.₇₅Ge₀.₂₅": {"valence": 0.0, "conduction": 0.91}, "amorphous SiO₂": {"valence": -4.26, "conduction": 3.22}}, "HISS": {"Si₀.₇₅Ge₀.₂₅": {"valence": 0.0, "conduction": 1.17}, "amorphous SiO₂": {"valence": -4.77, "conduction": 3.77}}, "TASK": {"Si₀.₇₅Ge₀.₂₅": {"valence": 0.0, "conduction": 0.84}, "amorphous SiO₂": {"valence": -4.01, "conduction": 4.49}}, "r²SCAN": {"Si₀.₇₅Ge₀.₂₅": {"valence": 0.0, "conduction": 0.57}, "amorphous SiO₂": {"valence": -3.64, "conduction": 2.72}}, "G₀W₀ from HSE06, in the bulk crystal, on HSE06's scale, with no like correction to the defect's levels": {"known_error": "G₀W₀'s edges aren't shown to be better than the hybrids'. It has no vertex terms or vibrations, its gap of Si is 1.41 eV, or 26% over the 1.12 measured at room temperature, and a start from r²SCAN made seven crystals' gaps 6 to 15% narrower.", "Si₀.₇₅Ge₀.₂₅": {"valence": -0.55, "conduction": 0.63}}}, "lowest held charges as the Fermi level rises through the gap of Si₀.₇₅Ge₀.₂₅": {"HSE06": ["0"], "HISS": ["0"], "TASK": ["0"], "r²SCAN": ["0"]}, "charge_states": [{"charge": "0", "formation_energy_eV": {"HSE06": -3.68, "HISS": -3.98, "r²SCAN": -3.88}, "in_HSE06": {"net_spin_moment_mu_B": 0, "atoms": [{"atom": "O209", "bonds_angstrom": {"Si136": 1.624, "Si129": 1.625}, "bond_angles_degrees": [153.6], "iao_charge": -0.92}, {"atom": "Si1", "bonds_angstrom": {"H111": 1.462, "O154": 1.614, "O189": 1.625, "Si9": 2.318}, "bond_angles_degrees": [105.2, 107.8, 107.9, 109.4, 110.7, 115.8], "iao_charge": 1.16, "iao_charge_in_the_clean_stack": 0.69}, {"atom": "Si10", "bonds_angstrom": {"O154": 1.641, "Si18": 2.347, "Si4": 2.349, "Si19": 2.372}, "bond_angles_degrees": [100.5, 101.1, 103.2, 111.7, 119.4, 121.6], "iao_charge": 0.48, "iao_charge_in_the_clean_stack": -0.15}, {"atom": "Si129", "bonds_angstrom": {"O189": 1.614, "O199": 1.616, "O185": 1.624, "O209": 1.625}, "bond_angles_degrees": [102.1, 106.9, 108.9, 111.7, 112.4, 114.4], "iao_charge": 1.83, "iao_charge_in_the_clean_stack": 1.83}, {"atom": "O154", "bonds_angstrom": {"Si1": 1.614, "Si10": 1.641}, "bond_angles_degrees": [138.6], "iao_charge": -0.9, "iao_charge_in_the_clean_stack": -0.92}, {"atom": "Si136", "bonds_angstrom": {"O150": 1.604, "O209": 1.624, "O165": 1.627, "O162": 1.63}, "bond_angles_degrees": [104.4, 105.9, 107.6, 108.6, 114.1, 116.7], "iao_charge": 1.86, "iao_charge_in_the_clean_stack": 1.86}, {"atom": "O189", "bonds_angstrom": {"Si129": 1.614, "Si1": 1.625}, "bond_angles_degrees": [143.7], "iao_charge": -0.93, "iao_charge_in_the_clean_stack": -0.92}], "new_bonds_angstrom": {"Si1–O189": 1.63, "Si10–O154": 1.64, "Si129–O209": 1.62, "Si136–O209": 1.62}, "broken_bonds_angstrom": {"Si1–Si10": 3.04, "Si129–O154": 4.04, "Si136–O189": 4.02}, "largest_move_of_a_host_atom_angstrom": {"within 5 Å": 2.49, "beyond": 0.23}, "included_correction_for_periodic_images_eV": 0.0, "near_atoms_angstrom": {"O209": [0.0, 0.0, 0.0], "Si136": [-0.13, 1.1, -1.18], "Si129": [0.7, -1.27, 0.74], "O150": [-0.95, 0.35, -2.34], "O189": [1.46, -0.7, 2.04], "O162": [1.38, 1.54, -1.62], "O199": [1.71, -2.07, -0.24], "O185": [-0.35, -2.32, 1.39], "O165": [-0.9, 2.49, -0.81], "H111": [2.45, 1.54, 1.54], "O184": [-1.38, 1.75, 2.52], "O155": [-2.99, -0.2, 1.69], "Si1": [2.25, 0.59, 2.64], "Si142": [2.65, 2.43, -1.18], "O170": [-3.33, -1.82, -0.36], "Si5": [-2.45, 0.59, 3.01], "O156": [0.6, 3.4, 1.88], "O154": [3.66, 0.02, 3.16], "Si9": [1.22, 1.68, 4.41], "Si10": [4.22, -1.03, 4.29], "Si4": [5.23, -2.65, 2.92], "Si19": [2.67, -2.3, 5.57], "Si18": [5.49, 0.4, 5.65]}}, "change of HSE06's formation energy in a cell of twice the area, eV": 0.12, "higher_forms_without_the_electronic_search": {"r²SCAN": [{"eV_higher": 5.34, "net_spin_moment_mu_B": 0, "new_bonds_angstrom": {"Si129–O209": 1.65, "O189–O209": 1.48}, "broken_bonds_angstrom": {"Si129–O189": 2.6}}, {"eV_higher": 5.41, "net_spin_moment_mu_B": 0, "new_bonds_angstrom": {"Si129–O209": 1.65, "O185–O209": 1.49}, "broken_bonds_angstrom": {"Si129–O185": 2.32}}, {"eV_higher": 5.65, "net_spin_moment_mu_B": 0, "new_bonds_angstrom": {"Si136–O209": 1.65, "O189–O209": 1.46}, "broken_bonds_angstrom": {"Si136–O189": 2.59}}]}}], "to_add_to_HSE06's_formation_energies_eV": {"with O from amorphous SiO₂ that is in equilibrium with the element Si": 4.29}, "HSE06's levels beyond that range, without the electronic search, eV": {"0/−2": 2.62}, "charges_tried_and_not_held": {"HSE06": {"+1": "a hole lay in the stack's own filled states, wholly or in part"}, "r²SCAN": {"+1": "a hole lay in the stack's own filled states, wholly or in part", "−1": "a hole lay in the stack's own filled states, wholly or in part"}}, "agreement_of_the_functionals": {"formation_energies_of_one_sign": "1 of 1"}, "run_times": ["r²SCAN relaxation in our DFT code, 15 runs (208 to 209 atoms): 37 to 446 s each on 16 vCPUs (AMD EPYC, AMD EPYC 9755, Intel Xeon).", "search of the defect's forms with the learned potential PET-MAD, 2 runs (209 atoms): 355 to 356 s each on 16 vCPUs (Intel Xeon).", "r²SCAN single point with a search for lower states in our DFT code, 3 runs (208 to 209 atoms): 97 to 294 s each on 16 vCPUs (AMD EPYC, Intel Xeon).", "r²SCAN rough single points on the proposed forms in our DFT code, 4 runs (209 atoms): 75 to 81 s each on 16 vCPUs (AMD EPYC, Intel Xeon, Intel Xeon 6975P-C).", "relaxations with a learned potential, and not DFT, 4 runs (209 atoms): 7 to 13 s each on one shared H100.", "HSE06 relaxation in our DFT code, 4 runs (208 to 209 atoms): 221 to 1,018 s each on 16 vCPUs (AMD EPYC, Intel Xeon).", "HSE06 single point with a search for lower states in our DFT code (208 atoms): 34 s on one H100.", "HSE06 single point with a search for lower states in our DFT code (209 atoms): 713 s on 32 vCPUs (AMD EPYC).", "HISS single point with a search for lower states in our DFT code (209 atoms): 492 s on 32 vCPUs (AMD EPYC).", "HISS single point with a search for lower states in our DFT code (208 atoms): 58 s on one H200.", "TASK single point with a search for lower states in our DFT code, 2 runs (208 to 209 atoms): 91 to 179 s each on 16 vCPUs (AMD EPYC, Intel Xeon).", "HSE06 relaxation in our DFT code (416 atoms): 40 s on one H200.", "HSE06 relaxation in our DFT code (417 atoms): 625 s on 32 vCPUs (AMD EPYC)."]}